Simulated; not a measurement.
{"formula": "BaLa3(BO3)4", "space_group": "R32", "property": "band gap", "method": {"name": "HSE06, without phonons or spin–orbit coupling", "program": "dft", "known_error": "In our tests HSE06 and r²SCAN disagreed on which magnets are half-metals, as on Co₂MnSi and Co₂FeSi, and we have no test of one spin's gap against measurement."}, "notes": ["HSE06 exaggerates a metal's splitting of the spins, and can make a half-metal of one that really has no such gap, or no moments.", "The calculation keeps the crystal's symmetry, so it could miss a gap that needs orbitals or charges to order, or atoms to pair.", "The remaining notes are on the crystal's structure and ground state.", "Without a U, r²SCAN can turn an insulating oxide or halide with moments into a metal.", "r²SCAN can give a metal moments that are too large, or that the real one lacks, and can choose the wrong order."], "caution": "The crystal's structure or ground state is in some doubt; see the notes after the results.", "structure": {"cell": {"a": 10.576, "c": 9.335}, "sites": [["Ba", "3a", 0, 0, 0], ["La", "9d", 0.5307, 0, 0], ["B", "3b", 0, 0, 0.5], ["B", "9e", 0.4672, 0, 0.5], ["O", "9e", 0.5976, 0, 0.5], ["O", "9e", 0.8695, 0, 0.5], ["O", "18f", 0.0058, 0.2039, 0.8199]], "relaxed_in": "r²SCAN", "starting_structure": "a calculated one from the Alexandria database"}, "values": {"band_gap_eV": 0.0, "gap_of_one_spin_eV": 6.03}, "ground_state": {"method": "r²SCAN", "program": "dft", "energy_above_hull_meV_per_atom": 106, "band_gap_eV": 0.0, "magnetic_order": "ferromagnetic", "kind_of_order_is_decided_in_this_method": false}, "notes_on_the_results": {"notes": ["It is a half-metal in HSE06: the majority spin has a gap of 6.03 eV, with the Fermi level about 0.3 eV above the gap's lower edge.", "In r²SCAN it is a half-metal too.", "The remaining notes are on the crystal's structure and ground state.", "The magnetic order is undecided, since a rougher run with opposed spins, which are slight within the atomic spheres, ended near or below parallel spins and wasn't followed up.", "The ground state's Fermi level lies about 0.2 eV below a gap of about 4.7 eV, with 1 hole between them for every 20 atoms. A functional without exact exchange, or a high symmetry, can spread out a carrier that the real crystal traps."]}, "run_times": {"this_property": ["HSE06 single point with band energies (20 atoms, 54 k-points, bands at 4 k-points, spin-polarised): 94 s on 16 vCPUs (AMD EPYC)."]}}